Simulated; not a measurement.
{"formula": "Sc4Rh2PdGa", "space_group": "R-3m", "property": "optical response and colour of a metal", "method": {"name": "r²SCAN", "program": "dft", "known_error": "In our tests on 21 metals, its reflectance near 633 nm missed the measured one by 4 percentage points in the median, but by 19 to 28 in copper, TiN and AuAl₂, and in an earlier test by 38 in VN."}, "notes": ["The spectrum is that of independent particles, without local fields or spin–orbit coupling. The free electrons' damping isn't calculated, but taken as 0.1 eV. The transitions between bands are smeared by 0.1 eV, and their lifetimes, which would smooth peaks and dips, are left out.", "A reflectance is a flat surface's at normal incidence, and the colour is that of its mirror reflection in daylight. They and ε are means over polarisations. The film is free-standing and has that mean ε, and the sunlight is AM1.5G. The sphere is far smaller than the wavelength, and a value for a range is a mean over photon energy. The dip is the lowest clear local minimum from 390 to 750 nm, and its place is only rough.", "The lowest plasmon is taken as the first energy at which ε₁ rises through zero with an ε₂ under 2, or under 5 if that zero is sharp. The strongest peak of energy loss can lie far higher. Over 8 eV ε₁ often grazes zero, so the plasmon can be many eV wide, and another zero could have counted. Its energy hasn't been tested against measurement."], "structure": {"cell": {"a": 4.612, "c": 22.746}, "sites": [["Sc", "6c", 0, 0, 0.1234], ["Sc", "6c", 0, 0, 0.3739], ["Rh", "6c", 0, 0, 0.25], ["Pd", "3a", 0, 0, 0], ["Ga", "3b", 0, 0, 0.5]], "relaxed_in": "r²SCAN", "starting_structure": "a calculated one from the Alexandria database"}, "values": {"unscreened_plasma_energy_of_free_electrons_eV": 4.88, "least_unscreened_plasma_energy_over_polarisations_eV": 4.65, "polarisation_of_plasmon_and_onset": "none, as they are those of the mean ε", "lowest_plasmon_eV": 13.0, "interband_onset_eV": null, "reflectance_percent": {"450 nm": 31, "550 nm": 33, "633 nm": 44, "650 nm": 48}, "permittivity_at_633_nm": {"ε1": -2.1, "ε2": 6.9}, "dip_in_reflectance": {"wavelength_nm": 460, "reflectance_percent": 31}, "interband_ε2": {"0.5 eV": 81, "0.75 eV": 47, "1 eV": 22, "1.25 eV": 13, "1.5 eV": 8.1, "2 eV": 6.5, "3 eV": 9.2, "5 eV": 13}, "plasmonic_quality_−ε1/ε2_at_633_nm": 0.3, "colour_CIELAB": {"L*": 66, "a*": 6, "b*": 4, "C*": 8}, "sunlight_absorbed_by_an_opaque_piece_percent": 41, "daylight_through_a_10_nm_film_percent": 50, "width_of_hyperbolic_range_eV": 0.0, "absorption_of_a_small_sphere_in_water_um2_per_um3": {"400 to 700 nm": 21, "700 to 1350 nm": 7.7}, "mean_interband_ε2_from_800_to_2500_nm": 30}, "ground_state": {"method": "r²SCAN", "program": "dft", "energy_above_hull_meV_per_atom": 41, "magnetic_order": "none"}, "notes_on_the_results": {"notes": ["The free electrons' plasma energy is 4.88 eV (5.0 across c and 4.6 along c). The mean ε₁ first rises through zero at 2.10 eV, but with an ε₂ of 6.9 that is too damped to count as a plasmon. The lowest zero that is sharp, or has little loss, is the plasmon at 13.00 eV.", "Up to 8 eV, the mean ε₂ of the transitions between bands has a local peak of 15 at 4.7 eV. It is already over 1 at 0.3 eV, the lowest energy that is looked at, so no onset is given. A clear window, in which it stays under 1 just above the plasmon, is looked for only where the plasmon lies under 5 eV.", "Between 0.5 and 5 eV, a small sphere of it in water absorbs with its most prominent peak at 1.94 eV, where its cross-section for each volume is 29 μm² per μm³ and ε is −2.5 + 6.7i. By 5 eV that cross-section has risen further, to 41. The sphere's plasmon needs ε₁ near −3.5 and a small ε₂."]}, "run_times": {"this_property": ["r²SCAN single point with independent-particle optics (8 atoms, 500 k-points, 133 bands, k·p interpolation between the k-points): 53 s on 4 vCPUs (AMD EPYC)."]}}